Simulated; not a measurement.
{"formula": "YAmV2O8", "space_group": "I-4m2", "property": "refractive index and optical absorption", "method": {"name": "r²SCAN by independent particles, moved to HSE06's gap, without excitons, local fields, phonons or spin–orbit coupling", "program": "dft", "known_error": "We have no test on magnets, and in our tests on 54 other crystals with direct gaps over 1.2 eV, it missed the refractive index measured below the gap by 3% on average."}, "notes": ["Spin–orbit coupling, which is left out, splits a partly filled f shell, and may change the gap and this spectrum markedly.", "The onsets share the error of HSE06's gap. We have no test on such magnets, and in our tests on four magnetic dioxides of actinides HSE06 missed the measured gap by 0.3 eV on average.", "The remaining notes are on the crystal's structure and ground state.", "Nearly all the compounds of Am from which the hull is built are copies of like elements' compounds, so a missing competing phase is likelier than usual.", "A partly filled 5f shell has several states in r²SCAN, and a calculation can end in one that is up to 0.1 eV per atom above the lowest, with another gap and another ranking of the magnetic orders. In our tests against measurement, r²SCAN bound trivalent americium too weakly, by about 0.8 eV for each Am atom, and tetravalent by 0.4. So it can make americium divalent where it really isn't.", "The ground state's moments on americium are the spins alone, without the orbital moments that spin–orbit coupling brings. In trivalent americium, the usual kind, the orbital moment cancels the spin, so americium may really have no moment.", "r²SCAN puts the filled 5f levels of americium too high and the empty ones too low, so the real gap may be much wider than r²SCAN's, as it was by 1.5 to 2 eV in our tests of three dioxides.", "The ground state's two gaps alone don't show whether spin–orbit coupling has inverted the bands.", "With spin–orbit coupling a gap in r²SCAN is usually too narrow, unless the bands are inverted, so it needn't be nearer the real one than the gap without.", "r²SCAN can choose the wrong magnetic order, or give one to a crystal that really has none."], "caution": "Some of these results are doubtful; see the notes after them.", "structure": {"cell": {"a": 7.215, "c": 6.347}, "sites": [["Y", "2a", 0, 0, 0], ["Am", "2c", 0, 0.5, 0.25], ["V", "2b", 0, 0, 0.5], ["V", "2d", 0, 0.5, 0.75], ["O", "8i", 0.1801, 0, 0.6752], ["O", "8i", 0.3148, 0, 0.0817]], "relaxed_in": "r²SCAN", "starting_structure": "a guess, made by putting other elements into another crystal's structure, with its cell estimated from like compounds, by learned potentials and a fit to DFT's volumes"}, "values": {"refractive_index_at_long_wavelengths": 2.02, "electronic_permittivity": 4.09, "refractive_index_at_589_nm": 2.08, "refractive_index_at_589_nm_by_polarisation": {"across c": 2.02, "along c": 2.18}, "birefringence_at_long_wavelengths": 0.153, "birefringence_at_589_nm": 0.168, "abbe_number": 24, "onset_of_direct_absorption_at_1_per_μm_eV": 2.95, "onset_above_band_gap_eV": 0.06, "onset_of_direct_absorption_at_10_per_μm_eV": 4.27, "direct_absorption_at_589_nm_per_μm": 0, "efficiency_of_an_ideal_solar_cell_0.5_μm_thick_by_direct_absorption_percent": 2.9}, "ground_state": {"method": "r²SCAN", "program": "dft", "energy_above_hull_meV_per_atom": 4, "magnetic_order": "antiferromagnetic"}, "notes_on_the_results": {"notes": ["Every transition is moved up by 2.25 eV, which makes the least direct gap 2.93 eV, as in HSE06. The band gap in HSE06 is 2.88 eV, and without phonons nothing is absorbed between the two.", "The transition across r²SCAN's least direct gap is forbidden or nearly so: its Kane energy 2|p|²/m is under 0.01 eV. No transition at that point up to 3.0 eV higher has a mean Kane energy of 1 eV.", "Some polarisation reaches 1 per μm at 2.94 eV, but from 3.30 to 3.61 eV none does, and only at 3.66 eV do they all. By axis, it is first reached at 3.05 eV across c and 2.94 eV along c. In between, the strongest absorption falls back to 0.00 per μm, at 3.38 eV.", "Up to 10 eV, the mean ε₂, smoothed by 0.1 eV, has 5 peaks, of which the lowest in energy and the most prominent are 0.26 at 3.1 eV, 2.2 at 5.0 eV, 5.2 at 6.8 eV and 6.5 at 9.1 eV.", "Sunlight (AM1.5G) offers 2.5 mA/cm² above the band gap of 2.88 eV, of which a film 500 nm thick on a mirror, with no reflection at its front, absorbs 1.2. With only the radiative loss of a perfect absorber with that gap, a film's efficiency would be 2.9%. That is as uncertain as the absorption near the edge.", "The shift exceeds the gap that it corrects, so the strength of the absorption near the edge is uncertain. Where that absorption is strong, the index is uncertain too, even at long wavelengths. In a magnet one shift for all transitions is crude, and those within an ion's own shell, which colour many such crystals, are missing. With Am, spin–orbit coupling could lower the edge by anything from almost nothing to about 1.2 eV, and no value from this spectrum is corrected for that. If p, d or f levels of Am form a band edge, spin–orbit coupling mixes them, which can brighten a weak or forbidden transition, though not one that parity forbids, and can shrink the spread between polarisations. r²SCAN misplaces the f levels of Am, so the transitions from or to them are unreliable.", "The order of its spins splits polarisations that the given structure makes alike, so the spread of the onsets is unsure, and the birefringence may owe something to that order.", "A weaker band lies below the main absorption, and the onset at 1 per μm may be either's."]}, "run_times": {"this_property": ["HSE06 single point with band energies, 2 runs (24 atoms, 24 k-points, bands at 3 k-points, spin-polarised): 6.0 to 11 min each on 16 vCPUs (Intel Xeon).", "PBEsol+U single point, 2 runs (24 atoms, 12 k-points, spin-polarised): 41 to 62 s each on 4 vCPUs (Intel Xeon).", "PBEsol+U search for the lowest filling of the orbitals (24 atoms, 12 k-points, spin-polarised, light settings): 2.9 min on 4 vCPUs (Intel Xeon).", "r²SCAN single point with independent-particle optics, 2 runs (24 atoms, 108 k-points, spin-polarised): 50 s (1 k-point for the optics, 85 empty bands) and 18 min (126 empty bands, k·p interpolation between the k-points) on 16 vCPUs.", "Together these used 9.7 vCPU-hours."]}}